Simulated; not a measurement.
{"formula": "CaMg2AsP", "space_group": "P3m1", "property": "spin–orbit splittings at the band edges", "method": {"name": "r²SCAN with spin–orbit coupling", "program": "dft", "known_error": "In our tests on 11 semiconductors with no atom heavier than tellurium, r²SCAN's split-off energies were typically 5% under the measured ones (in Carrier and Wei, arXiv:cond-mat/0403409), while its gaps are usually too narrow, and its spin splittings have had only one test against measurement (Sakano et al., arXiv:1205.3005)."}, "notes": ["The bands, and so the gap, were made self-consistent with spin–orbit coupling, with no atom moved.", "The remaining notes are on the crystal's structure and ground state.", "The gap in r²SCAN is typically 20 to 30% too narrow, by our tests."], "structure": {"cell": {"a": 4.288, "c": 7.034}, "sites": [["Ca", "1a", 0, 0, 0], ["Mg", "1b", "1/3", "2/3", 0.3573], ["Mg", "1c", "2/3", "1/3", 0.626], ["As", "1b", "1/3", "2/3", 0.7464], ["P", "1c", "2/3", "1/3", 0.2509]], "relaxed_in": "r²SCAN", "starting_structure": "a calculated one from the Open Quantum Materials Database"}, "values": {"r²SCAN_gap_without_the_coupling_eV": 1.73, "r²SCAN_gap_with_the_coupling_eV": 1.69, "valence_top_at": "Γ", "conduction_bottom_at": "M", "valence_split_off_energy_eV": 0.19, "valence_spin_splitting_meV": 0, "valence_spin_splitting_coefficient_α_eV_Å": 0.09, "conduction_spin_splitting_meV": 0, "conduction_spin_splitting_coefficient_α_eV_Å": "under 0.05"}, "ground_state": {"method": "r²SCAN", "program": "dft", "energy_above_hull_meV_per_atom": 4, "magnetic_order": "none"}, "notes_on_the_results": {"notes": ["Without the coupling, the valence edge at Γ has three levels within 96 meV. With it, the second pair of levels there lies 64 meV lower than the first, and the third 236 meV lower. That fits one threefold level which the crystal field has split, with a split-off energy of 191 meV, though the levels' orbitals weren't examined.", "Without the coupling, the conduction edge isn't a threefold level that lies clear of the other bands, so it gets no split-off energy.", "Spins at the valence edge: the band's two branches lie within 1 meV of each other. Near Γ they part by 2αk, with a linear coefficient α of 0.09 eV Å across [0 0 1] and next to nothing along it. The spins circle round the point at right angles to k, in Rashba's pattern. Their component along any one axis makes up at most 50% of their squared length, with each direction of k weighted by its splitting squared. Rashba's pattern makes up 100% of the spins' squared length, with the same weights.", "Spins at the conduction edge: the band's two branches lie within 1 meV of each other. Near M they have no splitting that is linear in k, or one with a coefficient under 0.05 eV Å. The fit gives about 0.042, which is too small to be resolved here."]}, "run_times": {"this_property": ["r²SCAN+SOC single point with band energies (5 atoms, 108 k-points, with a search for the band edges over many further k-points): 13 s on 16 vCPUs (AMD EPYC)."]}}